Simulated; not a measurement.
{"formula": "NiFeTa4O12", "space_group": "Cmmm", "property": "lattice thermal conductivity", "of": {"temperature_K": 300}, "method": {"name": "the phonons' Boltzmann equation with three-phonon, four-phonon and isotope scattering but none by spins, and wave-like tunnelling between branches, on forces from r²SCAN+U", "program": "The DFT code, phono3py 4.13 and FourPhonon 1.3, with our own scripts for the force constants", "known_error": "In our test of r²SCAN near 300 K on 44 crystals that are bonded in three dimensions, it lay typically 13% above single crystals' measured values and 50% above polycrystals', and one in ten was off by a factor of 2. None of those was a metal or a magnet, or held hydrogen."}, "notes": ["The crystal is taken as perfectly ordered, and any mixing of its elements on one kind of site, as in a solid solution, would usually lower the conductivity, and greatly if their masses differ widely.", "The conductivity is a mean over directions, for the perfect lattice as it is at 0 K, whether or not that survives to this temperature.", "The force constants were fitted to the forces in 40 randomly displaced supercells, with Born charges found by perturbation theory with PBEsol+U, on the crystal as relaxed in that, with a U of 3.5 eV on Fe and 6.2 eV on Ni.", "The strongest bonds set the cubic forces' share, which says little of a loosely held atom.", "The carriers' medians are weighted by the heat that each mode carries, and that of the free path needn't be the product of the other two. These medians follow whichever modes still carry the heat, so more scattering can raise them.", "Branches are counted from the lowest at each wavevector.", "The phonons' mesh has 490 wavevectors, and a listed mode's share of the heat is that of all its equivalent wavevectors together. The modes nearest Γ also stand for the longer waves that the mesh misses, so their shares, and those of the lowest frequencies, depend on the mesh.", "Tunnelling between branches is in the conductivity, and is left out of the shares of the heat and of the medians.", "An element's sites are numbered in the order in which the structure lists them.", "The heat capacity and the diffusivity too are the vibrations' alone.", "Wavevectors q are in the reciprocal axes of the conventional cell.", "The values leave out spin–orbit coupling.", "The remaining notes are on the crystal's structure and ground state.", "In our tests on oxides, the gap in r²SCAN with a U missed measured ones by 0.5 eV on average, and was about as often too wide as too narrow.", "r²SCAN+U can choose the wrong magnetic order, or give one to a crystal that really has none."], "values": {"conductivity_W_per_m_K": 6.2, "conductivity_by_axis_W_per_m_K": {"a": 6.2, "b": 6.5, "c": 5.7}, "isotopically_pure_conductivity_W_per_m_K": 6.2, "conductivity_in_100_nm_grains_W_per_m_K": 4.4, "conductivity_by_axis_within_one_100_nm_grain_W_per_m_K": {"a": 4.5, "b": 4.7, "c": 3.9}, "frequency_below_which_heat_is_carried_in_100_nm_grains_cm-1": {"50%": 93, "90%": 288}, "percent_of_heat_by_the_lowest_three_branches_in_100_nm_grains": 32, "lattice_thermal_diffusivity_mm2_per_s": 2.2, "isochoric_heat_capacity_MJ_per_m3_K": 2.75, "heat_carriers": {"median_free_path_nm": 20, "median_speed_km_per_s": 2.6, "median_lifetime_ps": 6.7, "percent_of_heat_capacity_that_carries_half_the_heat": 0.99}, "frequency_below_which_heat_is_carried_cm-1": {"50%": 74, "90%": 249}, "percent_of_heat_by_frequency_cm-1": {"0 to 50": 34, "50 to 100": 33, "100 to 150": 12, "150 to 200": 6, "200 to 250": 5, "250 to 300": 4, "300 to 350": 2, "over 350": 4}, "percent_of_heat_by_branch": {"1": 18, "2": 9, "3": 16, "4": 11, "5": 18, "6": 2, "7 to 54": 26}, "modes_that_carry_the_most_heat": [{"branch": 1, "at": "q = (1/7, 0, 0)", "equivalent_wavevectors": 2, "frequency_cm-1": 17, "speed_km_per_s": 2.4, "lifetime_ps": 280, "percent_of_heat": 4.2}, {"branch": 1, "at": "q = (0, 1/7, 0)", "equivalent_wavevectors": 2, "frequency_cm-1": 17, "speed_km_per_s": 2.3, "lifetime_ps": 260, "percent_of_heat": 3.9}, {"branch": 5, "at": "q = (0, 0, 1/5)", "equivalent_wavevectors": 2, "frequency_cm-1": 49, "speed_km_per_s": 6.6, "lifetime_ps": 28, "percent_of_heat": 3.4}, {"branch": 5, "at": "q = (1/7, 1/7, 1/5)", "equivalent_wavevectors": 8, "frequency_cm-1": 74, "speed_km_per_s": 5.6, "lifetime_ps": 11, "percent_of_heat": 2.8}, {"branch": 5, "at": "q = (0, 1/7, 1/5)", "equivalent_wavevectors": 4, "frequency_cm-1": 66, "speed_km_per_s": 6.0, "lifetime_ps": 13, "percent_of_heat": 2.2}, {"branch": 2, "at": "q = (0, 0, 1/5)", "equivalent_wavevectors": 2, "frequency_cm-1": 23, "speed_km_per_s": 2.8, "lifetime_ps": 99, "percent_of_heat": 2.1}, {"branch": 1, "at": "q = (0, 0, 1/5)", "equivalent_wavevectors": 2, "frequency_cm-1": 22, "speed_km_per_s": 2.7, "lifetime_ps": 100, "percent_of_heat": 2.1}, {"branch": 2, "at": "q = (0, 1/7, 0)", "equivalent_wavevectors": 2, "frequency_cm-1": 23, "speed_km_per_s": 3.1, "lifetime_ps": 77, "percent_of_heat": 1.9}], "heat_capacity_weighted_anharmonic_linewidth_percent_of_frequency": 3.2, "cubic_forces_at_classical_thermal_displacements_percent_of_harmonic": 14, "four_phonon_percent_of_heat_carrying_phonons_scattering": 14, "tunnelling_percent_of_conductivity": 10}, "structure": {"cell": {"a": 6.704, "b": 6.733, "c": 9.158}, "sites": [["Ni", "2a", 0, 0, 0], ["Fe", "2c", 0.5, 0, 0.5], ["Ta", "4k", 0, 0, 0.3296], ["Ta", "4l", 0, 0.5, 0.1676], ["O", "4h", 0.189, 0, 0.5], ["O", "4i", 0, 0.3107, 0], ["O", "8n", 0, 0.2935, 0.32], ["O", "8o", 0.2033, 0, 0.1745]], "relaxed_in": "r²SCAN+U (U = 2.4 eV on Ni and 2.5 eV on Fe)", "starting_structure": "a guess, made by putting other elements into another crystal's structure, and relaxing or resizing it with learned potentials"}, "ground_state": {"method": "r²SCAN+U", "program": "dft", "energy_above_hull_meV_per_atom": 1, "magnetic_order": "antiferromagnetic"}, "notes_on_the_results": {"notes": ["The forces are those of the antiferromagnetic state that was calculated, at 0 K. Its spins or orbitals then have less symmetry than the crystal, so the fit averages the force constants over their domains, and misses the harmonic forces by 0.7%. Heat that the spins carry is left out, and so is their scattering of phonons. That scattering would lower the lattice's part, above all where the spins are disordered. In our test at 300 K, MnF₂, MnO and MnTe, and NiO and Fe₂O₃ with a U, came out at 0.7 to 1.4 times their measured conductivities, but Cr₂O₃ at 3.4 times.", "The conductivity would be 19% higher without four-phonon scattering, and unchanged in the relaxation-time approximation.", "Our own correction for the longest sound waves, which phono3py's mesh samples poorly, gives 13% of the conductivity.", "The grains' walls are taken to scatter every phonon. The conductivity in grains includes 0.61 W/(m K) of tunnelling, which was calculated again with the walls' scattering added to the modes' widths. The values by axis within one grain include tunnelling.", "Tunnelling isn't calculated again for the mean values without four-phonon scattering and with one isotope of each element, but is held at 0.61 W/(m K).", "By the fitted force constants, the lowest optical mode at Γ is 39 cm⁻¹, moving the atoms mostly along a, with 99% of its kinetic energy on Ta (62% on Ta1 and 37% on Ta2); and the lowest mode of the waves that double the cell, at the zone-boundary point q = (1, 0, 0), is 36 cm⁻¹, moving the atoms mostly along a, with 99% of its kinetic energy on Ta (62% on Ta1 and 37% on Ta2). Under 40 cm⁻¹ the fit can be off by tens of cm⁻¹, and can hide a weak instability. A mode can be low because its atoms are heavy, so these shares needn't show which atom is held most loosely. But a separate calculation by frozen waves gave 25 cm⁻¹ for the lowest optical mode at Γ and 22 cm⁻¹ for the lowest mode of the waves that double the cell. So at least one of the two calculations is off there, and the conductivity may be too.", "A separate calculation of its harmonic spectrum, by frozen waves, found no imaginary mode at its own wavevectors."]}, "run_times": {"this_property": ["Drawing of randomly displaced supercells: 3 s on 4 vCPUs (Intel Xeon).", "r²SCAN+U single point, 44 runs (spin-polarised): from 44 s (108 atoms, 3 k-points) to 4.4 min (180 atoms, 2 k-points) on 16 vCPUs (AMD EPYC), summing to 80 min.", "PBEsol+U single point, 2 runs (36 atoms, 24 k-points, spin-polarised): 37 to 58 s each on 4 vCPUs (AMD EPYC).", "PBEsol+U single point (36 atoms, 90 k-points, spin-polarised): 35 s on 16 vCPUs (AMD EPYC).", "PBEsol+U search for the lowest filling of the orbitals (36 atoms, 6 k-points, spin-polarised, light settings): 1.8 min on 4 vCPUs (AMD EPYC).", "PBEsol+U relaxation (36 atoms, 24 k-points, spin-polarised, 5 steps): 24 s on 16 vCPUs (AMD EPYC).", "PBEsol+U single point with band energies, 2 runs (36 atoms, 90 k-points, spin-polarised): 64 s (bands at 47 k-points) and 74 s (bands at 72 k-points) on 16 vCPUs (AMD EPYC).", "PBEsol+U DFPT permittivity and Born charges with their ground state (36 atoms, 32 k-points, further k-points of its own for the field's response, spin-polarised): 4.2 min on 16 vCPUs (AMD EPYC).", "phono3py and FourPhonon, phonon Boltzmann transport with three-phonon scattering and randomly sampled four-phonon processes, after a fit of force constants to given forces (18 atoms, 490 three-phonon q-points): 5.7 min on 16 vCPUs (AMD EPYC).", "Together these used 25 vCPU-hours."]}}